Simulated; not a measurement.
{"material": "amorphous La₂O₃", "defect": "V in place of La", "method": "These results are calculated by density functional theory, in the hybrid HSE06 unless a key names another functional. The film is modelled by 6 periodic cells, with no surface, which were chosen from 9 for a low energy and a wide gap. First the learned potential PET-MAD-S 1.6 quenched them from the melt at about 400 K/ps, with springs to keep hot anions from pairing. r²SCAN then aged each by keeping whichever of over 100 local disturbances lowered it, and r²SCAN+rVV10 relaxed it to zero stress. Plain r²SCAN then relaxed its atoms once more. Each site is a random La atom of a cell. The film only relaxes about the defect, and isn't melted or annealed with it, so an impurity that was there during growth may be bonded otherwise. Our plane-wave PAW DFT code relaxed each charge at fixed volume and spin, first in r²SCAN (500 eV) from distorted starts and from the neighbouring charges' structures, and then in HSE06 (450 eV) from the best of those, at Γ. Spin–orbit coupling and zero-point motion are left out. Charged cells have Kumagai and Oba's correction, and vertical levels that of Gake et al., both in our own code, with the film's dielectric constants from perturbation theory in r²SCAN, at Γ in one to three of its cells.", "known_error": "In our tests, mostly on vacancies, H and main-group guests in oxides and nitrides, a site's thermodynamic level in HSE06 moved by 0.05 eV in VASP at the same structures (root mean square), by 0.2 in a cell four times as large, and by 0.2 with 60% more starts, which moved a mean of six sites by 0.1. Most hardly moved, and a few by 1 eV or more. Those starts moved HSE06's vertical levels by 0.4 eV, and formation energies in both HSE06 and r²SCAN by 0.2, apart from two sites in Si₃N₄. Where we compared them, HSE06's gaps of such cells lay from about 1.5 eV under measured ones (SiO₂ and AlN) to about 1 over (Nb₂O₅), so whether a level near an edge is in a real film's gap isn't settled.", "check_against_measurements": "In HSE06, eleven vertical levels in amorphous oxides were 0.9 eV from measured absorption, photoemission and detrapping energies (root mean square), which misses our bar of 0.6, though an absorption also has the attraction that these leave out. The error in a change was 1.2 eV, against 2.1 for predicting none. HSE06's thermodynamic levels in two silicate glasses failed against redox potentials in melts: under 80% of pairs were in order, and changes were worse than predicting none. A melt compensates each charge and these cells don't, and the errors follow the defect's charge, by about 1 eV for each unit.", "definitions": "A level is the Fermi level at which two relaxed charges are equal in energy, whatever barrier lies between them. A vertical level keeps the atoms of its first charge, and has no attraction between electron and hole. Each method's edges are its own highest filled and lowest empty levels of the same cell with nothing added. They can be tail states, and they and the film's own traps can lie on the miscoordinated atoms that a fast quench leaves. U is the level at which a charge gains an electron less that at which it loses one. It is given only at sites where every carrier is on or beside the defect, and the spin on the V changes in both steps with no bond between anions made or broken, so its mean needn't be the difference of the mean levels. A carrier counts as spread if under about half of it lies in a sphere of 15 atoms' volume. So small a cell can't hold a shallow, hydrogen-like state. A state with no unpaired electron is spin-restricted. Each method has its own state of each charge, which is the lowest that it found, except that one with a spread carrier has to be 0.7 eV lower to count, and one with a carrier trapped elsewhere 0.5 eV. Charges that weren't tried can be lower, as the film itself can trap further carriers. A bond is any contact within 0.45 Å of the covalent radii's sum that no third atom bridges at over 80°. Formation energies have the Fermi level at the method's own valence edge, and exchange atoms with bcc V and double hcp La. They leave out what the glass itself gained, where undoing the defect shows a gain. If the V held all the change, its formal valence would be the charge plus 3. An atom's spin or share is that in its Voronoi cell.", "charges_tried": ["+2", "+1", "0", "−1"], "site": "3 of 6", "place_angstrom": [6.61, 9.13, 8.41], "bonds_of_the_La_that_was_there_in_r2scan": "O at 2.28, O at 2.33, O at 2.37, O at 2.40, O at 2.64 Å", "the_host_cells_atoms_by_number_of_bonds_in_r2scan": {"La": {"5": 4, "6": 26, "7": 11, "8": 1}, "O": {"3": 3, "4": 49, "5": 10, "6": 1}}, "structure_before_relaxing_made_from_the_r2scan_host": {"lattice_angstrom": [[12.016, 0.162, -0.108], [0.164, 12.496, -0.089], [-0.107, -0.09, 12.37]], "positions_angstrom": {"La1": [8.09, 1.04, 2.44], "La2": [10.42, 8.41, 5.29], "La3": [-0.1, 2.39, 2.33], "La4": [3.98, 11.62, 10.92], "La5": [6.99, 3.82, 8.95], "La6": [6.84, 1.63, 11.67], "La7": [10.46, 0.33, 5.22], "La8": [6.87, 6.96, 11.58], "La9": [8.24, 8.17, 2.29], "La10": [6.95, 2.65, 5.37], "La11": [9.88, 7.03, 9.17], "La12": [1.73, 8.96, 7.64], "La13": [0.61, 5.46, 6.5], "La14": [4.09, 5.59, 7.23], "La15": [5.44, 10.59, 2.0], "La16": [4.31, 4.54, 11.42], "La17": [10.5, 10.83, 1.85], "La18": [5.06, 8.24, 4.88], "La19": [2.74, 5.06, 3.24], "La20": [1.53, 2.1, 5.25], "La21": [10.28, 0.56, 11.14], "La22": [1.36, 2.12, 11.33], "La23": [0.82, 9.83, 11.17], "La24": [10.09, 4.97, 3.71], "La25": [1.81, 8.53, 3.94], "La26": [10.39, 3.1, 8.25], "La27": [7.29, 0.26, 8.06], "La28": [10.23, 10.38, 8.37], "La29": [7.69, 10.49, 11.68], "La30": [0.91, -0.04, 8.38], "La31": [4.17, 1.62, 1.96], "La32": [3.94, 2.12, 8.11], "La33": [3.46, 7.8, 0.71], "La34": [1.84, 11.6, 1.88], "La35": [6.62, 4.45, 1.97], "La36": [7.77, 6.21, 6.21], "La37": [7.89, 10.69, 4.97], "La38": [4.38, 11.75, 5.57], "La39": [9.56, 4.2, 12.11], "La40": [11.58, 7.22, 1.03], "La41": [1.01, 6.06, 10.17], "O42": [9.82, 9.05, 0.65], "O43": [1.26, 7.61, 11.94], "O44": [11.86, 8.51, 9.18], "O45": [8.92, 2.59, 10.29], "O46": [5.72, 7.41, 7.06], "O47": [6.34, 10.86, 6.94], "O48": [0.58, 9.56, 2.28], "O49": [10.22, 6.06, 5.81], "O50": [6.15, 2.35, 3.12], "O51": [3.91, 8.79, 2.81], "O52": [0.32, 0.38, 3.64], "O53": [2.62, 3.73, 6.58], "O54": [11.26, 2.4, 12.38], "O55": [11.62, 11.53, 9.78], "O56": [3.37, 6.47, 4.98], "O57": [8.02, 0.51, 4.67], "O58": [4.53, 4.22, 9.1], "O59": [2.13, 6.62, 8.14], "O60": [2.72, 0.95, 9.76], "O61": [5.93, 1.59, 9.54], "O62": [8.09, 8.43, 10.17], "O63": [5.25, 2.86, 0.33], "O64": [6.81, 4.64, 11.18], "O65": [5.87, 10.48, 10.16], "O66": [5.72, 10.38, 4.26], "O67": [11.59, 5.16, 8.44], "O68": [8.32, 2.35, 7.31], "O69": [7.88, 10.73, 2.4], "O70": [11.08, 4.86, 1.6], "O71": [0.34, 4.13, 4.52], "O72": [11.8, 1.82, 9.55], "O73": [8.12, 6.11, 1.14], "O74": [1.67, 6.81, 2.33], "O75": [3.26, 9.58, 5.79], "O76": [7.74, 4.77, 4.2], "O77": [6.17, 4.46, 6.73], "O78": [0.59, 7.74, 5.82], "O79": [8.89, 12.37, 12.69], "O80": [10.71, 6.13, 11.22], "O81": [5.46, 1.21, 6.56], "O82": [3.86, 12.18, 3.16], "O83": [8.54, 5.4, 8.36], "O84": [1.99, 4.29, 11.29], "O85": [2.57, 0.61, 6.73], "O86": [9.27, 11.73, 6.82], "O87": [14.35, 10.63, 9.37], "O88": [2.57, 0.74, 0.43], "O89": [5.75, -0.14, 0.42], "O90": [3.02, 10.16, 12.54], "O91": [4.43, 5.47, 1.65], "O92": [7.6, 8.12, 4.58], "O93": [12.02, 11.83, 0.25], "O94": [8.65, 11.66, 9.81], "O95": [4.6, 6.82, 11.29], "O96": [10.21, 10.54, 4.2], "O97": [9.96, 2.22, 3.42], "O98": [6.44, 8.77, 0.72], "O99": [10.35, 7.37, 3.17], "O100": [0.09, 10.6, 7.09], "O101": [2.34, 2.74, 2.95], "O102": [8.15, 2.97, 0.99], "O103": [11.69, 1.76, 6.62], "O104": [8.92, 8.48, 7.31], "V105": [6.61, 9.13, 8.41]}}, "gap_in_hse06_ev": 4.67, "gap_in_r2scan_ev": 3.67, "levels": [{"charges": "+2/+1", "above_valence_edge_in_hse06_ev": 2.56, "below_conduction_edge_in_hse06_ev": 2.11, "above_valence_edge_in_r2scan_ev": 2.12}, {"charges": "+1/0", "above_valence_edge_in_hse06_ev": 3.15, "below_conduction_edge_in_hse06_ev": 1.52, "above_valence_edge_in_r2scan_ev": 2.68}, {"charges": "0/−1", "above_valence_edge_in_hse06_ev": 3.82, "below_conduction_edge_in_hse06_ev": 0.85, "above_valence_edge_in_r2scan_ev": 3.14}], "vertical_levels": [{"from_charge": "+2", "to_charge": "+1", "above_valence_edge_in_hse06_ev": 3.95, "below_conduction_edge_in_hse06_ev": 0.72}, {"from_charge": "+1", "to_charge": "+2", "above_valence_edge_in_hse06_ev": 1.12, "below_conduction_edge_in_hse06_ev": 3.55}, {"from_charge": "+1", "to_charge": "0", "above_valence_edge_in_hse06_ev": 4.48, "below_conduction_edge_in_hse06_ev": 0.18}, {"from_charge": "0", "to_charge": "+1", "above_valence_edge_in_hse06_ev": 1.76, "below_conduction_edge_in_hse06_ev": 2.9}, {"from_charge": "−1", "to_charge": "0", "above_valence_edge_in_hse06_ev": 2.24, "below_conduction_edge_in_hse06_ev": 2.43}], "u_by_charge_in_hse06_ev": {"+1": 0.59, "0": 0.67}, "states_in_hse06": [{"charge": "+2", "unpaired_electrons": 0, "lowest_of_the_charges_tried_at_fermi_levels": "below 2.56 eV", "formation_energy_in_r2scan_ev": -1.71, "correction_included_in_hse06_ev": 0.01, "bonds_of_the_added_V": "O at 1.67, O at 1.68, O at 1.74, O at 1.77 Å", "unpaired_electrons_tried_in_either_method": [0], "starts": {"HSE06": 2, "r²SCAN": 8}, "largest_force_ev_per_angstrom": 0.03, "relaxed_positions_of_atoms_that_moved_over_0.15_angstrom": {"La1": [8.3, 1.2, 2.44], "La2": [10.56, 8.39, 5.17], "La3": [0.15, 2.42, 2.25], "La4": [4.01, 11.35, 10.66], "La6": [6.81, 1.43, 11.59], "La8": [6.74, 6.97, 11.5], "La16": [4.31, 4.37, 11.5], "La18": [5.16, 8.42, 5.06], "La19": [2.8, 5.11, 3.48], "La20": [1.44, 2.23, 5.4], "La23": [0.68, 9.82, 11.12], "La24": [10.21, 4.87, 3.72], "La25": [1.96, 8.58, 3.94], "La28": [10.11, 10.3, 8.28], "La29": [7.84, 10.45, 11.76], "La31": [4.1, 1.96, 2.05], "La33": [3.35, 7.99, 0.73], "La35": [6.72, 4.46, 2.1], "La36": [7.92, 6.2, 6.2], "La38": [4.09, 11.93, 5.29], "O46": [5.93, 7.69, 7.55], "O47": [6.99, 10.23, 7.43], "O48": [0.68, 9.63, 2.38], "O51": [4.14, 8.81, 2.86], "O55": [11.46, 11.47, 9.73], "O56": [3.7, 6.56, 5.09], "O57": [8.16, 0.59, 4.66], "O60": [2.74, 0.78, 9.83], "O62": [7.79, 8.52, 9.65], "O63": [4.99, 2.38, -0.04], "O65": [5.36, 9.66, 9.5], "O66": [5.74, 10.6, 4.45], "O71": [0.43, 4.28, 4.57], "O73": [7.94, 6.2, 1.06], "O74": [1.83, 6.84, 2.32], "O75": [3.24, 9.72, 5.76], "O78": [0.72, 7.71, 5.74], "O81": [5.44, 0.97, 6.55], "O82": [3.94, 12.24, 2.93], "O88": [2.0, 1.32, 0.97], "O89": [5.89, -0.63, -0.11], "O90": [2.98, 10.28, 12.44], "O91": [4.4, 4.57, 1.9], "O94": [8.48, 11.8, 9.91], "O95": [4.53, 6.67, 11.72], "O97": [10.15, 2.28, 3.34], "O98": [6.53, 8.87, 0.58], "O101": [2.46, 2.82, 3.37], "O104": [9.4, 8.27, 7.16], "V105": [6.54, 9.01, 8.5]}}, {"charge": "+1", "unpaired_electrons": 1, "carriers": "on or beside the defect", "lowest_of_the_charges_tried_at_fermi_levels": "above 2.56 eV and below 3.15 eV", "formation_energy_in_r2scan_ev": 0.42, "correction_included_in_hse06_ev": -0.06, "bonds_of_the_added_V": "O at 1.76, O at 1.77, O at 1.83, O at 1.87 Å", "atoms_with_most_spin": [{"atom": "V105", "spin": 0.92}], "unpaired_electrons_tried_in_either_method": [1], "starts": {"HSE06": 3, "r²SCAN": 9}, "largest_force_ev_per_angstrom": 0.031, "relaxed_positions_of_atoms_that_moved_over_0.15_angstrom": {"La1": [8.29, 1.17, 2.43], "La2": [10.56, 8.39, 5.16], "La3": [0.14, 2.43, 2.25], "La4": [4.05, 11.35, 10.66], "La6": [6.81, 1.45, 11.6], "La8": [6.74, 6.97, 11.48], "La16": [4.3, 4.38, 11.49], "La18": [5.2, 8.48, 5.19], "La19": [2.82, 5.13, 3.51], "La20": [1.43, 2.24, 5.4], "La25": [1.99, 8.6, 3.94], "La31": [4.09, 1.96, 2.05], "La33": [3.36, 8.0, 0.73], "La35": [6.72, 4.45, 2.1], "La38": [4.1, 11.95, 5.29], "O46": [5.93, 7.65, 7.52], "O47": [6.81, 10.28, 7.24], "O51": [4.11, 8.84, 2.85], "O52": [0.48, 0.44, 3.71], "O53": [2.65, 3.87, 6.63], "O56": [3.73, 6.61, 5.11], "O57": [8.16, 0.58, 4.65], "O60": [2.74, 0.81, 9.81], "O62": [7.88, 8.45, 9.71], "O63": [4.99, 2.41, -0.02], "O65": [5.67, 9.92, 9.73], "O66": [5.73, 10.63, 4.41], "O71": [0.41, 4.27, 4.57], "O73": [7.94, 6.18, 1.05], "O74": [1.83, 6.84, 2.34], "O75": [3.23, 9.76, 5.78], "O78": [0.72, 7.71, 5.73], "O81": [5.42, 1.01, 6.53], "O82": [3.92, 12.25, 2.93], "O88": [1.99, 1.32, 0.97], "O89": [5.87, -0.59, -0.07], "O90": [2.96, 10.27, 12.44], "O91": [4.41, 4.6, 1.92], "O94": [8.53, 11.76, 9.85], "O95": [4.52, 6.68, 11.68], "O97": [10.14, 2.26, 3.32], "O98": [6.5, 8.85, 0.58], "O101": [2.46, 2.85, 3.37], "O104": [9.39, 8.3, 7.15]}}, {"charge": "0", "unpaired_electrons": 2, "carriers": "on or beside the defect", "lowest_of_the_charges_tried_at_fermi_levels": "above 3.15 eV and below 3.82 eV", "formation_energy_in_r2scan_ev": 3.1, "bonds_of_the_added_V": "O at 1.86, O at 1.91, O at 1.95, O at 2.03 Å", "atoms_with_most_spin": [{"atom": "V105", "spin": 1.82}], "unpaired_electrons_tried_in_either_method": [0, 2], "starts": {"HSE06": 3, "r²SCAN": 12}, "largest_force_ev_per_angstrom": 0.024, "relaxed_positions_of_atoms_that_moved_over_0.15_angstrom": {"La1": [8.28, 1.16, 2.43], "La2": [10.55, 8.39, 5.17], "La3": [0.14, 2.43, 2.25], "La4": [4.09, 11.35, 10.64], "La6": [6.81, 1.46, 11.61], "La8": [6.76, 6.98, 11.48], "La18": [5.21, 8.5, 5.22], "La19": [2.82, 5.14, 3.52], "La20": [1.44, 2.24, 5.39], "La25": [1.99, 8.61, 3.95], "La29": [7.67, 10.41, 11.53], "La31": [4.09, 1.96, 2.06], "La33": [3.36, 8.0, 0.73], "La35": [6.72, 4.46, 2.11], "La38": [4.15, 11.94, 5.31], "O46": [5.91, 7.58, 7.42], "O47": [6.71, 10.37, 7.12], "O48": [0.67, 9.65, 2.41], "O51": [4.09, 8.87, 2.83], "O52": [0.48, 0.45, 3.7], "O53": [2.66, 3.87, 6.63], "O56": [3.73, 6.62, 5.11], "O57": [8.16, 0.57, 4.65], "O62": [7.96, 8.43, 9.84], "O63": [5.0, 2.44, 0.0], "O65": [5.78, 10.05, 9.84], "O66": [5.74, 10.63, 4.36], "O71": [0.4, 4.27, 4.59], "O73": [7.96, 6.17, 1.05], "O74": [1.83, 6.84, 2.35], "O75": [3.23, 9.77, 5.78], "O78": [0.72, 7.72, 5.75], "O81": [5.42, 1.05, 6.52], "O82": [3.92, 12.27, 2.94], "O88": [2.0, 1.33, 0.97], "O89": [5.86, -0.55, -0.04], "O90": [2.96, 10.26, 12.43], "O91": [4.41, 4.63, 1.93], "O95": [4.51, 6.7, 11.66], "O97": [10.13, 2.26, 3.32], "O101": [2.45, 2.86, 3.36], "O104": [9.34, 8.32, 7.17]}}, {"charge": "−1", "unpaired_electrons": 3, "carriers": "on or beside the defect", "lowest_of_the_charges_tried_at_fermi_levels": "above 3.82 eV", "formation_energy_in_r2scan_ev": 6.24, "correction_included_in_hse06_ev": 0.17, "bonds_of_the_added_V": "O at 2.05, O at 2.15, O at 2.19, O at 2.20, O at 2.39 Å", "atoms_with_most_spin": [{"atom": "V105", "spin": 2.67}], "other_minima": [{"uncorrected_energy_over_this_in_hse06_ev": 0.37, "unpaired_electrons": 3, "carriers": "some trapped elsewhere in the film"}], "unpaired_electrons_tried_in_either_method": [1, 3], "starts": {"HSE06": 2, "r²SCAN": 12}, "largest_force_ev_per_angstrom": 0.043, "relaxed_positions_of_atoms_that_moved_over_0.15_angstrom": {"La1": [8.39, 1.23, 2.44], "La3": [0.13, 2.5, 2.26], "La4": [4.19, 11.41, 10.54], "La6": [6.79, 1.48, 11.66], "La7": [10.61, 0.03, 5.38], "La10": [7.05, 2.52, 5.47], "La16": [4.3, 4.38, 11.5], "La18": [5.21, 8.53, 5.25], "La19": [2.8, 5.15, 3.53], "La20": [1.4, 2.23, 5.4], "La27": [7.04, -0.17, 8.12], "La29": [7.72, 10.4, 11.51], "La31": [4.09, 1.95, 2.13], "La33": [3.33, 8.0, 0.72], "La35": [6.72, 4.44, 2.18], "La38": [4.27, 11.85, 5.4], "O46": [5.92, 7.42, 7.22], "O47": [6.23, 10.42, 6.75], "O50": [6.31, 2.24, 3.14], "O56": [3.63, 6.63, 5.13], "O57": [8.34, 0.56, 4.63], "O61": [5.91, 1.42, 9.49], "O62": [7.98, 8.35, 10.05], "O63": [4.96, 2.42, 0.04], "O65": [6.1, 10.47, 9.58], "O66": [5.71, 10.6, 4.14], "O68": [8.28, 2.25, 7.42], "O71": [0.38, 4.29, 4.62], "O73": [7.97, 6.15, 1.1], "O75": [3.13, 9.74, 5.75], "O81": [5.47, 1.03, 6.54], "O82": [3.87, 12.3, 2.99], "O83": [8.58, 5.25, 8.36], "O86": [9.12, 11.58, 6.8], "O88": [2.01, 1.35, 1.0], "O89": [5.87, -0.55, -0.08], "O90": [3.02, 10.29, 12.37], "O91": [4.42, 4.62, 1.99], "O95": [4.49, 6.67, 11.66], "O97": [10.09, 2.55, 3.2], "O98": [6.48, 8.85, 0.54], "O100": [-0.04, 10.74, 7.01], "O101": [2.42, 2.87, 3.39], "V105": [6.88, 9.08, 8.3]}}]}